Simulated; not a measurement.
{"formula": "La3Ni2Si7", "space_group": "Cmmm", "property": "orbital make-up of the electronic states", "method": {"name": "r²SCAN, with Löwdin's projections of the states", "program": "our DFT code", "known_error": "In our tests on 61 crystals, our DFT code and VASP agreed within 0.05 eV on a centre and 1 point on a share nine times in ten, but another choice of orbitals often changes a share by 10 to 60% of itself, and typically moves a centre by 0.1 eV, or by 0.3 for an early metal's d and 0.7 for a metal's p."}, "notes": ["Our DFT code projects the states on free atoms' orbitals, made orthogonal by Löwdin's method, and our own script averages over energy, so counts and shares are approximate.", "A shell's centre is the mean energy of the middle 80% of its filled states, over all its element's atoms, and its marks are the means around their 10% and 90% points. Its count includes its share of the bonds, so a formally empty shell has one too.", "Energies are from the Fermi level, and states are counted down to −12 eV, or −17 for La 5d and Si 3p. A shell may have gaps between its marks, so its centre is a mean and needn't be a level. Weight in a distant band can pull a mark far out, and the centre too.", "Densities of states are of both spins, and are converged to about 5%, except beside narrow peaks and in dips. Those at the Fermi level are averaged over about 0.1 eV, so beside a steep edge they take in its tail.", "The rest of the states lies in shells that aren't named, such as most elements' outer s, or in no orbital, as between the atoms. Most metals' empty p shells aren't projected on, so their neighbours' counts and shares take in part of that weight.", "The d shell of La is wide enough to take in part of the neighbours' states, so its weight in the filled states and at the Fermi level can be too high.", "The f shell of La is empty in the free atom, so its count is mixed in from other states, and its weight in the filled states and at the Fermi level depends much on the projection."], "values": {"filled_shells": {"La 5d": {"electrons_per_atom": 2.5, "centre_eV": -3.09, "lower_mark_eV": -8.3, "upper_mark_eV": -0.6}, "La 4f": {"electrons_per_atom": 0.2, "centre_eV": -1.84, "lower_mark_eV": -5.7, "upper_mark_eV": -0.3}, "Ni 3d": {"electrons_per_atom": 8.8, "centre_eV": -2.64, "lower_mark_eV": -3.9, "upper_mark_eV": -1.2}, "Si 3p": {"electrons_per_atom": 2.7, "centre_eV": -3.24, "lower_mark_eV": -8.7, "upper_mark_eV": -0.9}}, "states_at_the_fermi_level_per_eV_per_atom": 0.31, "mean_states_per_eV_per_atom_in_ranges_from_the_fermi_level": {"−1.5 to 0 eV": 0.51, "−0.3 to 0 eV": 0.34, "0 to 0.3 eV": 0.27, "0 to 1.5 eV": 0.39}, "shares_at_the_fermi_level_percent": {"Si 3p": 42, "La 5d": 23, "Ni 3d": 15, "La 4f": 7, "the rest": 13}, "states_at_the_fermi_level_per_eV_per_atom_of_its_element": {"La 5d": 0.29, "La 4f": 0.09, "Ni 3d": 0.28, "Si 3p": 0.23}}, "structure": {"cell": {"a": 4.143, "b": 25.372, "c": 4.251}, "sites": [["La", "2a", 0, 0, 0], ["La", "4j", 0, 0.3166, 0.5], ["Ni", "4i", 0, 0.1281, 0], ["Si", "2c", 0.5, 0, 0.5], ["Si", "4i", 0, 0.2225, 0], ["Si", "4i", 0, 0.4112, 0], ["Si", "4j", 0, 0.0885, 0.5]], "relaxed_in": "r²SCAN", "starting_structure": "a calculated one from the Open Quantum Materials Database"}, "ground_state": {"method": "r²SCAN", "program": "our DFT code", "energy_above_hull_meV_per_atom": 136, "magnetic_order": "none"}, "notes_on_the_results": {"notes": ["Within 1.5 eV of the Fermi level the density of states, per eV and atom and averaged over about 0.1 eV, is highest (0.65) at −0.95 eV. Within 1.5 eV of the Fermi level it is lowest (0.25) at +0.30 eV."]}, "run_times": {"this_property": ["Our DFT code, r²SCAN single point with density of states (12 atoms, 648 k-points, 16×16×16 k-mesh for the density of states): 99 s on 16 vCPUs (Intel Xeon)."]}}